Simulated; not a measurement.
{"formula": "Na2MnGe2Se6", "space_group": "I4/mcm", "property": "relaxed structure and ground state", "method": {"name": "PBE0", "program": "dft", "in_general": "The crystal is relaxed with density functional theory in a plane-wave PAW code, using PBE0, a hybrid functional with a quarter of exact exchange, with spin. DFT starts from a learned potential's guess (PET-MAD or PET-OMat) where that lies near the starting structure, and from the starting structure too where the guess goes far. A few collinear magnetic orders are tried wherever a moment survives, and the relaxation keeps the starting symmetry unless such an order lowers it. All this is at 0 K, for perfectly ordered crystals, without zero-point energy, spin–orbit coupling, a Hubbard U or long-range dispersion forces. Here r²SCAN relaxes each crystal first and searches its magnetic orders. PBE0 then relaxes it again on a coarser k-mesh, and its energy is corrected to the usual mesh by the change that r²SCAN shows between the two. In HSE06, where we tested it, that leaves an error of about 2 meV per atom in an insulator, and up to 20 in a metal. Where both functionals give a crystal no moments and a gap of over 0.15 eV, and r²SCAN shows that the coarser mesh displaces its structure, that is corrected in the same way."}, "caution": "Some of these results are doubtful; see the notes after them.", "values": {"volume_Å3_per_atom": 28.17, "density_g_per_cm3": 3.86, "formation_energy_eV_per_atom": -0.773, "band_gap_eV": 3.31, "magnetic_order": "antiferromagnetic", "net_spin_moment_μB_per_formula_unit": 0.0, "largest_atomic_spin_moment_μB": 4.43}, "structure": {"cell": {"a": 8.045, "c": 19.154}, "sites": [["Na", "8f", 0, 0, 0.1228], ["Mn", "4b", 0, 0.5, 0.25], ["Ge", "8g", 0, 0.5, 0.0833], ["Se", "8h", 0.1568, 0.6568, 0], ["Se", "16l", 0.1647, 0.6647, 0.3429]], "relaxed_in": "PBE0", "starting_structure": "a measured one from the Crystallography Open Database", "before_relaxation": {"space_group": "I4/mcm", "cell": {"a": 7.772, "c": 19.077}, "sites": [["Na", "8f", 0, 0, 0.113], ["Mn", "4b", 0, 0.5, 0.25], ["Ge", "8g", 0, 0.5, 0.0842], ["Se", "8h", 0.1624, 0.6624, 0], ["Se", "16l", 0.1705, 0.6705, 0.3423]]}}, "measured": ["Measured at 153 K: a = 7.772 Å and c = 19.077 Å (Zhou et al., Journal of Materials Chemistry C, 2016; COD 7235124). The relaxed volume is 7.6% larger. In the measured cell, the relaxed fractional coordinates put every atom within 0.19 Å of its measured place."], "notes_on_the_results": {"notes": ["Relaxed Na₂MnGe₂Se₆: space group I4/mcm, 22 atoms in the primitive cell, 28.17 Å³ per atom, 3.86 g/cm³", "Neighbours: Na has 4 Se at 3.08 Å [NaSe₄, all to one side, with angles of 87 and 155°]. Mn has 4 Se at 2.58 Å [MnSe₄ tetrahedron, angles 93 to 118°]. Ge has 4 Se (2 at 2.35 and 2 at 2.39 Å) [GeSe₄ tetrahedron, angles 96 to 114°]. Se1 has 2 Ge at 2.39 Å (84° apart). Se2 has 1 Ge at 2.35 Å, 1 Mn at 2.58 Å (Ge–Se–Mn 81°) and 2 Na at 3.08 Å. The shortest Ge–Ge distance is 3.19 Å and Mn–Ge 3.19 Å.", "DFT ends in this structure both from the starting structure and from a learned potential's guess. Those two relaxations were in r²SCAN, from whose result PBE0 went on.", "Formation energy: −0.773 eV per atom, from bcc Na (space group Im-3m), antiferromagnetic δ-Mn (space group Im-3m, not its usual form), Ge (space group Fd-3m) and trigonal Se (space group P3_121).", "Magnetism: antiferromagnetic, with no net moment. Spins are opposed in all of the Mn–Mn pairs at 5.69 Å and in none at 8.04 Å. The spins form alternating (100) layers, 4.0 Å apart. The moments within atomic spheres, whose radii are about 0.4 of each atom's shortest bond and so grow with it, are Mn ±4.43 μB. r²SCAN searched the magnetic orders from seven collinear starts, and its best with opposed spins was then relaxed in PBE0, as were parallel spins. In PBE0 it lies 1.1 meV per Mn below them. The hybrid's coarser k-mesh shifts r²SCAN's own difference between the two by 3 meV per Mn, and may shift the hybrid's by much of that. So that difference isn't given as the energy between orders. In r²SCAN itself, the best order with opposed spins lies 6.7 meV per Mn below parallel spins.", "r²SCAN had relaxed the crystal to 26.91 Å³ per atom.", "Band gap (PBE0): 3.31 eV on the run's own k-mesh. The search for edges between its points didn't find this state of the orbitals again, so the gap may be smaller."], "on_the_method": {"caveats": ["The search for edges between its points didn't find this state of the orbitals again, so the gap may be smaller."]}}, "run_times": {"this_calculation": ["r²SCAN single point, 8 runs (spin-polarised): from 12 s (22 atoms, 4 k-points) to 46 s (22 atoms, 32 k-points, light settings) on 4 vCPUs, summing to 4.4 min.", "r²SCAN single point, 10 runs (spin-polarised): from 12 s (44 atoms, 8 k-points, light settings) to 36 s (44 atoms, 32 k-points) on 16 vCPUs, summing to 3.7 min.", "r²SCAN relaxation, 2 runs (22 atoms, spin-polarised): 23 s (16 k-points, 6 steps) and 23 s (9 k-points, 5 steps) on 16 vCPUs (Intel Xeon).", "PBE0 single point (44 atoms, 2 k-points, spin-polarised): 29 s on 32 vCPUs (AMD EPYC).", "PBE0 single point (22 atoms, 4 k-points, spin-polarised): 41 s on 16 vCPUs (Intel Xeon).", "PBEsol+U single point, 2 runs (spin-polarised): 21 s (22 atoms, 9 k-points) and 42 s (44 atoms, 4 k-points) on 4 vCPUs (Intel Xeon).", "PBE0 single point (44 atoms, 2 k-points, spin-polarised): 6.8 min on 32 vCPUs (Intel Xeon).", "PBE0 single point (22 atoms, 4 k-points, spin-polarised): 3.5 min on 16 vCPUs (Intel Xeon).", "PBE0 relaxation (44 atoms, 2 k-points, spin-polarised, 6 steps): 77 s on 32 vCPUs (AMD EPYC).", "PBE0 relaxation (22 atoms, 4 k-points, spin-polarised, 6 steps): 4.0 min on 16 vCPUs (Intel Xeon).", "r²SCAN single point with band energies, 2 runs (44 atoms, 32 k-points, spin-polarised): 74 s (bands at 28 k-points) and 1.8 min (bands at 47 k-points) on 16 vCPUs.", "PBE0 single point with band energies (44 atoms, 4 k-points, bands at 2 k-points, spin-polarised): 84 s on 32 vCPUs (AMD EPYC).", "Together these used 9.8 vCPU-hours."]}}